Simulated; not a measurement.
{"property": "migration barrier of a dopant or an impurity", "host": "Ge", "host_structure": "diamond-cubic", "guest": "O", "defect": "interstitial O", "charge": 0, "unpaired_electrons": 0, "choice_of_charge": "A rough first look in r²SCAN tried the charges +2, 0 and −2, and set aside +2 and −2, for which it had no lowest form that held its carriers. This one was taken as the only one left. It needn't be the stable one at a given Fermi level.", "definition": "The highest point of the lowest path that was found on which the guest can travel without end in at least one direction, counted from the defect's lowest form (a form is a relaxed local minimum), at a fixed charge and spin. As for diffusion in equilibrium, the path needn't pass through that form, though a guest that starts there has to get out of it first. The guest may take a host atom's site while that atom stays beside it (within 3.3 Å for the lowest form, unless the path has a lower one, and about 4.7 Å on the way, or 0.3 Å more in the larger cell). It leaves out the energy to form the defect, and any trapping at others.", "method": "Plane-wave PAW DFT in our DFT code, on the host's r²SCAN lattice, with the supercell fixed and all atoms free. Forms were relaxed from many starts and joined by climbing-image elastic bands, in r²SCAN at 420 eV, in 64 sites with 2×2×2 k-points. The search then went on from its low forms and hops in 216 sites with one mean-value k-point. In all it took 47 relaxations and 48 bands in r²SCAN. r²SCAN's barrier is from single points on the deciding structures, at 520 eV with 2×2×2 k-points. HSE06's adds to each of those the change from r²SCAN to HSE06 in the 64-site cell, where both relaxed the forms and the bands. HSE06 had no search of its own. The barrier has no spin polarisation. Single points at 420 eV, with the searches' k-points, then tested the lowest form and the highest saddle against r²SCAN's triplet and, if that lay under 2.5 eV above, against a start with opposite spins. Warnings about magnetism can come from those. There is no zero-point, thermal, spin–orbit or added dispersion term.", "known_errors": "Against measured barriers of interstitials, r²SCAN missed 13 in covalent semiconductors, mostly silicon, by 0.11 eV on average (at worst 0.75 too low); 5 of H, Li and He in TiO₂, SnO₂ and In₂O₃ by 0.42 eV on average (at worst 1.15 too low); and 10 loosely measured ones, most in nitrides, by 0.43 eV on average (at worst 1.15 too low). HSE06 did about as well. None was of a halogen or in HfO₂, ZrO₂ or Al₂O₃, and a measured barrier can include trapping or be along a harder direction. The search can miss a lower form or path. A second one, with other random starts and twice the effort, moved 3 of 97 barriers by over 0.1 eV. VASP, on the same structures, came within 0.02 eV of 18 r²SCAN barriers of closed-shell defects in hosts with a gap, on average, and 0.11 at worst.", "doubts": ["Some of these results are doubtful; see the notes after them."], "migration_barrier_eV": {"r2SCAN": 2.07, "HSE06": 2.25}, "r2SCAN_barrier_is_for_travel": "in all three dimensions", "directions": {"about": "These are r²SCAN's as relaxed, and those by extent count from form A. Directions and planes are in the conventional cell, and stand for their equivalents, which together may span more dimensions than one path does. All but the lowest had a lighter search, and so are upper bounds.", "r2SCAN_barriers_by_extent_of_travel_eV": {"in all three dimensions": 2.05}}, "path": {"about": "Structures and energies here are r²SCAN's as relaxed, before the final single points, and energies count from form A. A letter stands for all of a form's copies by symmetry, and a hop may be taken either way. Up to five of the lowest forms are listed, with those on the path. Other atoms than those named may lie well off their sites. A hop's end can differ from its form's energy, since with few k-points the copies do, and since nearly alike structures count as one form.", "forms": {"A": {"r2SCAN_energy_eV": 0.0, "is": "O between the sites. Nearest to the guest are 2 Ge at 1.77 Å."}, "B": {"r2SCAN_energy_eV": 2.12, "is": "O between the sites. Nearest to the guest are 2 Ge at 1.89 Å."}}, "hops": [{"hop": 1, "between": ["A", "A"], "largest_moves": "O by 1.5 Å", "r2SCAN_energies_along_it_eV": [0.2, 0.23, 1.51, 2.05, 0.24, 0.02], "is_the_highest": true}], "a_sequence_of_hops_that_repeats": [1], "at_the_highest_saddle": "Nearest to the guest are 2 Ge at 1.87 Å and 1 Ge at 2.13 Å."}, "r2SCAN_as_relaxed_by_sites_in_the_supercell_eV": {"64": 1.95, "216": 2.05, "64, for the larger cell's form and saddle": 1.96}, "structures": {"about": "The cells are the host's r²SCAN ones. The atoms are those within 4.5 Å of the guest, in Å from it, as r²SCAN relaxed them. The saddle needn't lie beside the lowest form.", "space_group": "Fd-3m (227)", "conventional_cell_ang": [[5.675, 0.0, 0.0], [0.0, 5.675, 0.0], [0.0, 0.0, 5.675]], "supercell_ang": [[0.0, -17.025, 0.0], [-17.025, 0.0, 0.0], [0.0, 0.0, -17.025]], "lowest_form": ["O 0.00 0.00 0.00", "Ge -1.39 -0.95 -0.55", "Ge 0.54 0.98 1.37", "Ge 0.19 -2.27 -1.83", "Ge 1.81 2.30 -0.21", "Ge 1.75 -0.67 2.68", "Ge -2.69 0.71 -1.76", "Ge 3.06 0.73 -1.65", "Ge 1.63 -0.70 -3.07", "Ge -2.63 -2.15 1.17", "Ge -1.19 2.18 2.61", "Ge 3.06 -2.09 1.15", "Ge 1.64 -3.52 -0.28", "Ge -1.16 2.12 -3.08", "Ge 0.26 3.55 -1.65"], "highest_saddle": ["O 0.00 0.00 0.00", "Ge 1.23 -1.24 -0.66", "Ge 0.19 -0.20 1.85", "Ge -1.51 1.51 -0.13", "Ge 2.74 0.29 -1.76", "Ge -0.29 -2.74 -1.76", "Ge -0.20 3.03 -1.56", "Ge -3.03 0.19 -1.56", "Ge 1.23 1.78 2.78", "Ge -1.78 -1.23 2.78", "Ge 2.34 -2.34 1.31", "Ge 1.20 1.68 -3.06", "Ge -1.68 -1.20 -3.06", "Ge 2.61 3.09 1.24", "Ge -3.09 -2.61 1.24", "Ge 4.02 1.65 -0.17", "Ge -1.66 -4.02 -0.17", "Ge -3.01 3.00 1.26", "Ge -0.23 0.23 -4.44"]}, "notes_on_the_results": {"doubts": ["At the highest saddle the closed shell isn't the lowest electronic state. With opposite spins free to part, and no net moment, a single point is lower in HSE06, on r²SCAN's structure in the smaller cell, by 0.12 eV; in HSE06, at its own highest saddle in the smaller cell, by 0.11 eV. The barrier as calculated is the closed shell's, and so may be too high."]}, "warnings_in_any_run_including_those_set_aside": {"cutoff_below_recommended": "The cutoff of 420 eV is below the recommended 500 eV.", "lost_moment": "An atom or the cell lost its initial magnetic moment.", "barrier_in_doubt": "Irregular forces or failed SCFs left it unclear whether the highest-energy image is a first-order saddle point.", "neb_end_point": "The last end point has a residual force of 0.0509 eV/Å, so the barrier from this end point is underestimated.", "gap_may_close": "The band gap may be spurious or overestimated because this calculation uses exact exchange with too few k-points."}, "run_times": ["a first look at one charge, with several r²SCAN relaxations side by side, in our DFT code (65 atoms): 589 s on 16 vCPUs (AMD EPYC).", "a stretch of the search, which is many r²SCAN relaxations and elastic bands, in our DFT code, 3 runs (65 atoms): 5,440 to 6,374 s each on 16 vCPUs (AMD EPYC).", "r²SCAN single point, in our DFT code, 2 runs (65 atoms): 72 to 78 s each on 16 vCPUs (AMD EPYC).", "a stretch of the search, which is many r²SCAN relaxations and elastic bands, in our DFT code, 3 runs (217 atoms): 2,049 to 7,403 s each on 32 vCPUs (AMD EPYC).", "r²SCAN single point, at the higher cutoff and on the finer mesh, in our DFT code, 3 runs (217 atoms): 611 to 701 s each on 16 vCPUs (AMD EPYC).", "relaxations in r²SCAN and then in HSE06, in our DFT code (65 atoms): 290 s on 16 vCPUs (AMD EPYC).", "elastic bands in r²SCAN and then in HSE06, with their ends' relaxations, in our DFT code, 2 runs (65 atoms): 2,465 to 2,837 s each on 16 vCPUs (AMD EPYC).", "HSE06 single point, in our DFT code (65 atoms): 299 s on 16 vCPUs (AMD EPYC).", "r²SCAN single points that test a closed shell against spin-polarised states, in our DFT code (217 atoms): 1,502 s on 32 vCPUs (AMD EPYC).", "r²SCAN and HSE06 single points that test a closed shell against spin-polarised states, in our DFT code, 2 runs (65 atoms): 1,947 to 2,064 s each on 16 vCPUs (AMD EPYC)."]}